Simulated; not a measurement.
{"formula": "PdP3O9", "space_group": "Cc", "property": "refractive index and optical absorption", "method": {"name": "r²SCAN by independent particles, moved to HSE06's gap, without excitons, local fields, phonons or spin–orbit coupling", "program": "dft", "known_error": "We have no test on magnets, and in our tests on 54 other crystals with direct gaps over 1.2 eV, it missed the refractive index measured below the gap by 3% on average."}, "notes": ["The onsets share the error of HSE06's gap. In our one test on a magnet of a 4d or 5d metal HSE06's gap was about 2 eV wider than the measured one, and in 44 magnetic insulators of 3d metals it missed by 0.7 eV on average.", "The remaining notes are on the crystal's structure and ground state.", "r²SCAN can choose the wrong magnetic order, or give one to a crystal that really has none."], "caution": "Some of these results are doubtful; see the notes after them.", "structure": {"cell": {"a": 13.414, "b": 6.46, "c": 9.552, "beta": 128.98}, "sites": [["Pd", "4a", 0, 0.2414, 0], ["P", "4a", 0.1335, 0.0996, 0.8131], ["P", "4a", 0.2421, 0.4415, 0.7337], ["P", "4a", 0.3613, 0.0809, 0.6811], ["O", "4a", 0.0204, 0.1068, 0.8067], ["O", "4a", 0.127, 0.039, 0.1803], ["O", "4a", 0.1535, 0.4144, 0.0801], ["O", "4a", 0.1628, 0.3238, 0.7795], ["O", "4a", 0.2638, 0.0544, 0.0071], ["O", "4a", 0.2763, 0.2767, 0.6466], ["O", "4a", 0.3572, 0.4728, 0.4089], ["O", "4a", 0.3853, 0.0291, 0.3395], ["O", "4a", 0.4734, 0.139, 0.694]], "relaxed_in": "r²SCAN", "starting_structure": "a calculated one from the Alexandria database"}, "values": {"refractive_index_at_long_wavelengths": 1.83, "electronic_permittivity": 3.34, "refractive_index_at_589_nm": 1.92, "refractive_index_at_589_nm_by_polarisation": {"at 62° from c": 1.9, "at 23° from a": 1.92, "along b": 1.93}, "birefringence_at_long_wavelengths": 0.013, "birefringence_at_589_nm": 0.03, "abbe_number": null, "onset_of_direct_absorption_at_1_per_μm_eV": 2.46, "onset_above_band_gap_eV": 0.04, "onset_of_direct_absorption_at_10_per_μm_eV": 3.69, "direct_absorption_at_589_nm_per_μm": 0, "efficiency_of_an_ideal_solar_cell_0.5_μm_thick_by_direct_absorption_percent": 9.0}, "ground_state": {"method": "r²SCAN", "program": "dft", "energy_above_hull_meV_per_atom": 22, "magnetic_order": "ferromagnetic", "kind_of_order_is_decided_in_this_method": false}, "notes_on_the_results": {"notes": ["Every transition is moved up by 1.48 eV, which makes the least direct gap 2.42 eV, as in HSE06. That is also its band gap.", "The transition across r²SCAN's least direct gap, at Γ, is forbidden or nearly so: its Kane energy 2|p|²/m is under 0.01 eV. No transition at that point up to 3.0 eV higher has a mean Kane energy of 1 eV.", "The polarisations' onsets lie close together: their spread, from where one reaches 1 per μm to where all do, is 0.04 eV.", "Up to 9 eV, the mean ε₂, smoothed by 0.1 eV, has peaks of 0.87 at 2.6 eV and 2.8 at 4.6 eV.", "The mean index rises by 0.1599 from 656 to 486 nm, for an Abbe number of 5.7, which doesn't count, since the crystal absorbs at or near those wavelengths.", "Sunlight (AM1.5G) offers 7.3 mA/cm² above the band gap of 2.42 eV, of which a film 500 nm thick on a mirror, with no reflection at its front, absorbs 4.6. With only the radiative loss of a perfect absorber with that gap, a film's efficiency would be 9.0%. That is as uncertain as the absorption near the edge.", "The shift exceeds the gap that it corrects, so the strength of the absorption near the edge is uncertain. Where that absorption is strong, the index is uncertain too, even at long wavelengths. In a magnet one shift for all transitions is crude, and those within an ion's own shell, which colour many such crystals, are missing.", "The remaining notes are on the crystal's structure and ground state.", "The crystal lies 22 meV per atom above another structure of this formula, one built by analogy with a form of IrP₃O₉, in space group P-1.", "The magnetic order is undecided, since the lowest states are too close to rank with confidence.", "The gap depends on the order: in r²SCAN and on the same k-points, another state, with opposed spins and no net moment, has a gap that is 0.13 eV wider.", "Without a U, the gap in r²SCAN of a compound with moments on an open d shell can be several times too narrow."]}, "run_times": {"this_property": ["HSE06 single point with band energies (26 atoms, 30 k-points, bands at 7 k-points, spin-polarised): 82 s on 16 vCPUs (AMD EPYC).", "r²SCAN single point with independent-particle optics (26 atoms, 144 k-points, 170 bands, k·p interpolation between the k-points, spin-polarised): 1.8 min on 16 vCPUs (AMD EPYC).", "r²SCAN single point with independent-particle optics (26 atoms, 144 k-points, 1 k-point for the optics, 43 empty bands, spin-polarised): 87 s on 16 vCPUs (AMD EPYC).", "Together these used 73 vCPU-minutes."]}}